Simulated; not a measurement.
{"formula": "La3Co2Zn4", "space_group": "C2/m", "property": "electric field gradients and quadrupole couplings", "method": {"name": "r²SCAN", "program": "dft", "known_error": "In our tests on 74 crystals, none a known magnet or with a U, 83 quadrupole couplings lay typically 10% from the measured ones, but small ones can be far off, and in four salts with nearly degenerate d orbitals Fe's Mössbauer splittings were mostly 1.6 to 3 times too large."}, "notes": ["The gradients are for atoms at rest. Vzz is the tensor's principal value of largest size. A coupling is the size of eQVzz/h, for the isotope's tabulated quadrupole moment Q (Stone, IAEA, INDC(NDS)-0833, 2021). A site's number counts its element's sites in the structure's order.", "The gradients are those of the magnetic state, whose order, uneven filling of the orbitals or slight distortion can give a site a gradient or an asymmetry that the structure's symmetry forbids. Where it makes a site's atoms differ, the largest is given. An NQR line leaves out the hyperfine field of that order, which would split it.", "The remaining notes are on the crystal's structure and ground state.", "r²SCAN puts the magnetic metals Cr, Fe and Co too low in energy beside many of their compounds, so one that has been made can seem unstable, most of all where that element is among its competing phases.", "r²SCAN can give a metal moments that are too large, or that the real one lacks, and can choose the wrong order."], "caution": "Some of these results are doubtful; see the notes after them.", "values": {"sites": {"La1": {"Vzz_1e21_V_per_m2": 4.23, "asymmetry": 0.76, "isotope": "139La", "quadrupole_coupling_size_MHz": 21.1, "highest_NQR_line_MHz": 4.24}, "La2": {"Vzz_1e21_V_per_m2": -3.67, "asymmetry": 0.01, "isotope": "139La", "quadrupole_coupling_size_MHz": 18.3, "highest_NQR_line_MHz": 3.92}, "Co": {"Vzz_1e21_V_per_m2": 3.36, "asymmetry": 0.24, "Vzz_axis": "at 90° to its shortest bond (to Zn)", "isotope": "59Co", "quadrupole_coupling_size_MHz": 34.2, "highest_NQR_line_MHz": 7.28}, "Zn1": {"Vzz_1e21_V_per_m2": 7.17, "asymmetry": 0.9, "isotope": "67Zn", "quadrupole_coupling_size_MHz": 21.2, "highest_NQR_line_MHz": 5.69}, "Zn2": {"Vzz_1e21_V_per_m2": 7.16, "asymmetry": 0.13, "isotope": "67Zn", "quadrupole_coupling_size_MHz": 21.1, "highest_NQR_line_MHz": 6.31}}}, "structure": {"cell": {"a": 10.975, "b": 4.429, "c": 8.461, "beta": 106.26}, "sites": [["La", "2a", 0, 0, 0], ["La", "4i", 0.3301, 0, 0.3446], ["Co", "4i", 0.3944, 0, 0.7247], ["Zn", "4i", 0.0532, 0, 0.3805], ["Zn", "4i", 0.2826, 0, 0.9421]], "relaxed_in": "r²SCAN", "starting_structure": "a calculated one from the Alexandria database"}, "ground_state": {"method": "r²SCAN", "program": "dft", "energy_above_hull_meV_per_atom": 116, "magnetic_order": "antiferromagnetic"}, "notes_on_the_results": {"notes": ["By Löwdin's projections, Co's d orbitals hold 7.88 electrons, and dxy + dx²−y² − (dxz + dyz)/2 − dz² is −0.08, with z along the axis of Vzz. These counts move charge from anions to cations, so they compare only between sites with like neighbours, and to about 0.03 electron. A positive imbalance makes Vzz more positive, but uneven p orbitals, which aren't counted, often outweigh it.", "At La1, La2, Zn1 and Zn2, a coarser mesh of k-points may change the gradient by up to a quarter, or by 0.04 × 10²¹ V/m² where it is small.", "Where the asymmetry is near 1, Vzz's sign and axis say little."]}, "run_times": {"this_property": ["r²SCAN single point with electric field gradients, 2 runs (9 atoms, spin-polarised): 2.7 min (960 k-points) and 5.8 min (2,304 k-points) on 16 vCPUs (AMD EPYC).", "r²SCAN single point (9 atoms, 480 k-points, spin-polarised): 81 s on 16 vCPUs (AMD EPYC).", "Together these used 2.6 vCPU-hours."]}}